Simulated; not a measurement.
{"material": "amorphous Nd₀.₈Hf₀.₂O₁.₁₆N₀.₂₉ on Ge", "family": "amorphous insulators on silicon, germanium and other cubic channels", "design": {"channel": "Ge", "host": "Nd", "guest": "Hf", "share": 0.2, "nitrogen": 0.2}, "what": "one periodic stack of amorphous Nd₀.₈Hf₀.₂O₁.₁₆N₀.₂₉ and Ge(001), with two interfaces", "formula": "Hf10Nd39Ge88N17O69", "method": "A stack is periodic, with two abrupt interfaces on Ge(001), and has no native oxide, interlayer, hydrogen or fixed charge. The insulator has just enough extra anions to take the electrons of the faces' cut bonds. The insulator was melted and quenched between the faces by the learned potential PET-MAD, with every mass set to 25 u, under restraints that keep the channel whole, its back bonds free of anions, the anions apart and the film unpolarised. Then r²SCAN relaxed it for up to about eight steps at one k-point, with the channel's inner planes held, and lined up the two sides by the potentials at their atoms. The insulator's edges are medians over 6 cells of the glass alone, which PET-MAD quenched and r²SCAN relaxed. They are from PBE0 with 1/ε∞ of exact exchange, in one snapshot of PET-MAD's zero-point and 300 K vibrations. The channel's edges are HSE06's at r²SCAN's lattice, with the valence edge raised as spin–orbit coupling raises r²SCAN's. The code is our DFT code, but for the channel's lattice and spin–orbit shift and the glass's ε∞, which are VASP's.", "check_against_measurements": {"summary": "This method failed its check, against internal photoemission from one group on 12 channels and photoemission from seven groups on silicon. Between channels, a change in the insulator's conduction edge over the channel's valence edge was 0.68 eV off (root mean square), where 0.5 was allowed and predicting no change gives 0.70. A change of insulator was 0.69 eV off for electrons, against 0.64, and 0.87 for holes, against 0.92. Without silica, both were about twice as far off as predicting no change. Against internal photoemission, the conduction edges of insulators other than silica lay 0.5 eV too low on silicon, on average, and 0.5 eV too high on germanium. Barriers for holes were 0.7 eV too high on average, and Al₂O₃'s and HfO₂'s on silicon 0.9 to 2.3 eV too high. Nine of the alloy channels weren't compared, SiGe among them. The channel's gap, which the barrier for electrons subtracts, is unchecked, as are the density, the permittivity and the bonds.", "properties": {}}, "known_limit": "Where our DFT code holds a lanthanide's 4f shell in the core, it uses pslibrary's PAW files with an added f projector. That projector was set by agreement with VASP, so a repeat in VASP isn't wholly independent.", "caveats": ["The potential feels no long-range field, and it sets where the ions near the interface end up, and so the interface's dipole. Melting eight pairs again in r²SCAN moved their mean barriers by up to 0.7 eV, and the standard errors leave that out.", "A stack has a gap if r²SCAN gives it over 0.3 eV at its one k-point. The others are averaged in, and the mean is unsound if they are the majority.", "The learned potential treated Nd as La. DFT has Nd with its 4f shell in the core, so the edges leave out any 4f levels.", "By our own rule, a cell is partly crystallised if its cations' strongest Bragg peak is over half a perfect crystal's. Glassy ones have 0.15 to 0.4 of it, and some lie between.", "The hybrid's gaps of these glasses can miss those of real films by about 2 eV either way. Silica's is 9.9 eV against a measured 8.9 (Afanas'ev and Stesmans, 2000)."], "this_stack": {"electron_barrier_ev": null, "hole_barrier_ev": null, "r2scan_gap_at_one_k_point_ev": 0.022}, "mean_of_all_stacks": {"electron_barrier_ev": null, "hole_barrier_ev": null, "percent_with_a_gap": 30.0}, "partly_crystallised": false, "strongest_bragg_peak_of_the_cations": 0.186, "mean_atom_of_the_channel_faces": {"bonds_to_insulator_anions": 1.625, "bonds_to_insulator_cations": 0.0, "bonds_along_the_face": 0.25, "share_with_under_four_bonds": 0.125}, "largest_force_left_ev_angstrom": 0.252, "quench_ps": 13.8, "structure_from_learned_potential": {"lattice_angstrom": [[11.361, 0.0, 0.0], [0.0, 11.361, 0.0], [0.0, 0.0, 34.572]], "sites_fractional": [["Ge", 0.9803, 0.9792, 0.4138], ["Ge", 0.3156, 0.3026, 0.4059], ["Ge", 0.025, 0.5044, 0.4095], ["Ge", 0.2373, 0.7212, 0.4084], ["Ge", 0.5327, 0.0287, 0.4128], ["Ge", 0.7042, 0.2074, 0.417], ["Ge", 0.4673, 0.4643, 0.4008], ["Ge", 0.7766, 0.7694, 0.4132], ["Ge", 0.1374, 0.3677, 0.3694], ["Ge", 0.3864, 0.1277, 0.3703], ["Ge", 0.1253, 0.8749, 0.3719], ["Ge", 0.3758, 0.622, 0.3648], ["Ge", 0.6308, 0.3626, 0.3699], ["Ge", 0.8686, 0.125, 0.3745], ["Ge", 0.6331, 0.8789, 0.3718], ["Ge", 0.8792, 0.623, 0.3716], ["Ge", 0.9981, 0.2466, 0.3313], ["Ge", 0.252, 0.0011, 0.3309], ["Ge", 0.0016, 0.7498, 0.3296], ["Ge", 0.2471, 0.4989, 0.3263], ["Ge", 0.5031, 0.2498, 0.3269], ["Ge", 0.7532, 0.002, 0.3293], ["Ge", 0.5051, 0.7556, 0.3294], ["Ge", 0.7519, 0.4992, 0.3304], ["Ge", 0.125, 0.125, 0.2875], ["Ge", 0.375, 0.375, 0.2875], ["Ge", 0.125, 0.625, 0.2875], ["Ge", 0.375, 0.875, 0.2875], ["Ge", 0.625, 0.125, 0.2875], ["Ge", 0.875, 0.375, 0.2875], ["Ge", 0.625, 0.625, 0.2875], ["Ge", 0.875, 0.875, 0.2875], ["Ge", 0.0, 0.0, 0.2465], ["Ge", 0.25, 0.25, 0.2465], ["Ge", 0.0, 0.5, 0.2465], ["Ge", 0.25, 0.75, 0.2465], ["Ge", 0.5, 0.0, 0.2465], ["Ge", 0.75, 0.25, 0.2465], ["Ge", 0.5, 0.5, 0.2465], ["Ge", 0.75, 0.75, 0.2465], ["Ge", 0.125, 0.375, 0.2054], ["Ge", 0.375, 0.125, 0.2054], ["Ge", 0.125, 0.875, 0.2054], ["Ge", 0.375, 0.625, 0.2054], ["Ge", 0.625, 0.375, 0.2054], ["Ge", 0.875, 0.125, 0.2054], ["Ge", 0.625, 0.875, 0.2054], ["Ge", 0.875, 0.625, 0.2054], ["Ge", 0.0, 0.25, 0.1643], ["Ge", 0.25, 0.0, 0.1643], ["Ge", 0.0, 0.75, 0.1643], ["Ge", 0.25, 0.5, 0.1643], ["Ge", 0.5, 0.25, 0.1643], ["Ge", 0.75, 0.0, 0.1643], ["Ge", 0.5, 0.75, 0.1643], ["Ge", 0.75, 0.5, 0.1643], ["Ge", 0.125, 0.125, 0.1232], ["Ge", 0.375, 0.375, 0.1232], ["Ge", 0.125, 0.625, 0.1232], ["Ge", 0.375, 0.875, 0.1232], ["Ge", 0.625, 0.125, 0.1232], ["Ge", 0.875, 0.375, 0.1232], ["Ge", 0.625, 0.625, 0.1232], ["Ge", 0.875, 0.875, 0.1232], ["Ge", 0.9934, 0.005, 0.08], ["Ge", 0.251, 0.2484, 0.0858], ["Ge", 0.9971, 0.5041, 0.078], ["Ge", 0.2476, 0.7532, 0.079], ["Ge", 0.5028, 0.9923, 0.0815], ["Ge", 0.7571, 0.25, 0.0804], ["Ge", 0.5003, 0.5015, 0.084], ["Ge", 0.7551, 0.7498, 0.0768], ["Ge", 0.1329, 0.367, 0.0435], ["Ge", 0.3675, 0.1185, 0.0461], ["Ge", 0.1203, 0.8877, 0.0377], ["Ge", 0.3778, 0.6163, 0.0411], ["Ge", 0.6316, 0.3853, 0.044], ["Ge", 0.8817, 0.1365, 0.0327], ["Ge", 0.6223, 0.8751, 0.0346], ["Ge", 0.8838, 0.6338, 0.0295], ["Ge", 0.0737, 0.2195, 0.9965], ["Ge", 0.2185, 0.0485, 0.0001], ["Ge", 0.0018, 0.7864, 0.987], ["Ge", 0.2831, 0.458, 0.0026], ["Ge", 0.4968, 0.2514, 0.0134], ["Ge", 0.7057, 0.0407, 0.9928], ["Ge", 0.5105, 0.7205, 0.9967], ["Ge", 0.7232, 0.518, 0.995], ["N", 0.5972, 0.869, 0.6099], ["N", 0.1265, 0.8402, 0.5167], ["O", 0.342, 0.8439, 0.7765], ["O", 0.4011, 0.3458, 0.9841], ["Nd", 0.3673, 0.8869, 0.8393], ["Hf", 0.2639, 0.6737, 0.9308], ["Nd", 0.2065, 0.2066, 0.8373], ["O", 0.9055, 0.9978, 0.6704], ["Nd", 0.6006, 0.5228, 0.8068], ["Nd", 0.5004, 0.734, 0.474], ["Nd", 0.2894, 0.5497, 0.8405], ["O", 0.9084, 0.6619, 0.6578], ["Nd", 0.3496, 0.102, 0.5785], ["Nd", 0.1047, 0.9638, 0.6588], ["Nd", 0.2866, 0.2474, 0.6657], ["N", 0.0672, 0.9066, 0.7459], ["O", 0.9402, 0.065, 0.8969], ["Nd", 0.1296, 0.6166, 0.5025], ["N", 0.1402, 0.6455, 0.576], ["O", 0.8452, 0.4548, 0.7126], ["Nd", 0.111, 0.6004, 0.6594], ["O", 0.7738, 0.0352, 0.5189], ["N", 0.5861, 0.126, 0.565], ["Nd", 0.552, 0.1867, 0.8232], ["Nd", 0.1345, 0.2709, 0.4979], ["Nd", 0.0463, 0.3888, 0.7612], ["Nd", 0.8187, 0.0548, 0.7282], ["O", 0.9685, 0.2538, 0.5394], ["O", 0.5903, 0.4578, 0.8826], ["O", 0.7125, 0.0245, 0.9406], ["Nd", 0.7945, 0.4757, 0.6456], ["O", 0.072, 0.5842, 0.7233], ["O", 0.1025, 0.407, 0.6266], ["Nd", 0.0024, 0.2456, 0.6027], ["O", 0.1476, 0.6, 0.8907], ["O", 0.7036, 0.6904, 0.451], ["Nd", 0.1069, 0.9391, 0.9114], ["O", 0.5632, 0.8965, 0.8813], ["O", 0.1485, 0.7168, 0.8133], ["O", 0.5786, 0.1502, 0.9818], ["Nd", 0.4433, 0.4093, 0.5027], ["Hf", 0.8467, 0.2399, 0.82], ["O", 0.4132, 0.21, 0.7266], ["O", 0.6236, 0.1324, 0.7565], ["Nd", 0.549, 0.8089, 0.7508], ["Hf", 0.1154, 0.4257, 0.9176], ["O", 0.2039, 0.7769, 0.6787], ["Nd", 0.4217, 0.369, 0.9135], ["O", 0.3879, 0.0807, 0.8126], ["O", 0.4731, 0.6725, 0.8315], ["O", 0.1779, 0.1059, 0.6992], ["O", 0.6075, 0.434, 0.6668], ["N", 0.8822, 0.8689, 0.4349], ["Hf", 0.7624, 0.4538, 0.897], ["O", 0.7601, 0.6159, 0.8716], ["N", 0.3121, 0.4411, 0.698], ["O", 0.4322, 0.7627, 0.9538], ["O", 0.7531, 0.4248, 0.954], ["O", 0.4573, 0.9514, 0.4492], ["Nd", 0.9167, 0.9056, 0.5048], ["Nd", 0.2757, 0.4832, 0.5879], ["Hf", 0.3612, 0.3689, 0.7545], ["N", 0.2373, 0.3686, 0.8796], ["Nd", 0.7669, 0.8588, 0.6481], ["O", 0.9868, 0.4494, 0.4554], ["O", 0.9393, 0.5361, 0.7926], ["O", 0.4592, 0.1194, 0.6528], ["O", 0.6601, 0.4231, 0.5192], ["O", 0.2951, 0.7509, 0.4547], ["O", 0.7356, 0.6047, 0.5996], ["O", 0.2173, 0.2574, 0.7719], ["O", 0.7482, 0.2808, 0.4591], ["O", 0.9332, 0.87, 0.9506], ["Nd", 0.5575, 0.6752, 0.5787], ["O", 0.2755, 0.8151, 0.8945], ["N", 0.42, 0.6131, 0.6284], ["Nd", 0.2815, 0.0488, 0.7526], ["O", 0.685, 0.1845, 0.683], ["O", 0.0166, 0.2863, 0.8236], ["N", 0.23, 0.5029, 0.9567], ["O", 0.0214, 0.8645, 0.6017], ["N", 0.1669, 0.9885, 0.8412], ["Hf", 0.544, 0.0815, 0.7044], ["Nd", 0.9675, 0.6206, 0.8517], ["Nd", 0.4112, 0.8258, 0.6551], ["O", 0.3111, 0.2868, 0.4563], ["Nd", 0.9104, 0.6858, 0.5787], ["O", 0.4698, 0.1718, 0.8914], ["O", 0.9202, 0.6278, 0.514], ["O", 0.2918, 0.9058, 0.6031], ["Nd", 0.5586, 0.6848, 0.8954], ["N", 0.9676, 0.887, 0.7568], ["O", 0.1664, 0.1327, 0.618], ["Hf", 0.4589, 0.5336, 0.6819], ["O", 0.5217, 0.453, 0.7447], ["O", 0.5496, 0.8418, 0.5267], ["O", 0.7068, 0.3409, 0.8043], ["O", 0.6931, 0.6609, 0.7671], ["O", 0.1323, 0.7562, 0.9589], ["O", 0.496, 0.5165, 0.4483], ["Nd", 0.8752, 0.6387, 0.7375], ["N", 0.0562, 0.2736, 0.9477], ["Nd", 0.4796, 0.0167, 0.9302], ["Nd", 0.2515, 0.6852, 0.7433], ["Nd", 0.752, 0.2323, 0.5314], ["O", 0.4514, 0.6012, 0.524], ["O", 0.3915, 0.5785, 0.9013], ["O", 0.9463, 0.468, 0.8972], ["Nd", 0.7877, 0.5091, 0.4794], ["O", 0.0529, 0.0388, 0.4553], ["O", 0.1299, 0.6152, 0.4256], ["O", 0.7915, 0.2906, 0.8774], ["O", 0.8776, 0.2338, 0.7609], ["O", 0.8001, 0.8433, 0.5607], ["Nd", 0.2454, 0.9693, 0.4777], ["N", 0.2513, 0.1166, 0.5212], ["O", 0.4211, 0.9559, 0.7134], ["Nd", 0.6881, 0.3324, 0.7314], ["O", 0.3835, 0.3039, 0.603], ["N", 0.4465, 0.6907, 0.7103], ["O", 0.7987, 0.306, 0.6052], ["Nd", 0.7903, 0.9453, 0.8795], ["O", 0.4346, 0.3627, 0.8118], ["O", 0.7706, 0.0838, 0.8291], ["N", 0.6664, 0.9273, 0.7041], ["O", 0.9506, 0.834, 0.853], ["O", 0.2688, 0.0247, 0.9512], ["O", 0.6176, 0.6202, 0.9719], ["Hf", 0.0727, 0.8708, 0.8131], ["Nd", 0.8677, 0.203, 0.9345], ["Hf", 0.1644, 0.8207, 0.5737], ["O", 0.2474, 0.4966, 0.7774], ["Nd", 0.5911, 0.2471, 0.6219], ["Hf", 0.6467, 0.9521, 0.5574], ["N", 0.2369, 0.4379, 0.5225]]}, "structure_after_r2scan": {"lattice_angstrom": [[11.361, 0.0, 0.0], [0.0, 11.361, 0.0], [0.0, 0.0, 34.572]], "sites_fractional": [["Ge", 0.9773, 0.9729, 0.4134], ["Ge", 0.313, 0.3073, 0.4075], ["Ge", 0.0227, 0.5053, 0.4103], ["Ge", 0.2339, 0.7186, 0.412], ["Ge", 0.5274, 0.0245, 0.4143], ["Ge", 0.7049, 0.2055, 0.4193], ["Ge", 0.4665, 0.4665, 0.4022], ["Ge", 0.7717, 0.7652, 0.4147], ["Ge", 0.1358, 0.3705, 0.3699], ["Ge", 0.3834, 0.1295, 0.3723], ["Ge", 0.1254, 0.8712, 0.3726], ["Ge", 0.3734, 0.6236, 0.3665], ["Ge", 0.6302, 0.3627, 0.3717], ["Ge", 0.8691, 0.1237, 0.3752], ["Ge", 0.6307, 0.8774, 0.3724], ["Ge", 0.8774, 0.6228, 0.3718], ["Ge", 0.9979, 0.2469, 0.3313], ["Ge", 0.2522, 0.0015, 0.3314], ["Ge", 0.001, 0.7486, 0.3296], ["Ge", 0.247, 0.4996, 0.3268], ["Ge", 0.5023, 0.2493, 0.328], ["Ge", 0.7526, 0.0014, 0.3297], ["Ge", 0.5032, 0.7551, 0.3296], ["Ge", 0.7501, 0.4973, 0.3305], ["Ge", 0.125, 0.125, 0.2875], ["Ge", 0.375, 0.375, 0.2875], ["Ge", 0.125, 0.625, 0.2875], ["Ge", 0.375, 0.875, 0.2875], ["Ge", 0.625, 0.125, 0.2875], ["Ge", 0.875, 0.375, 0.2875], ["Ge", 0.625, 0.625, 0.2875], ["Ge", 0.875, 0.875, 0.2875], ["Ge", 0.0, 0.0, 0.2465], ["Ge", 0.25, 0.25, 0.2465], ["Ge", 0.0, 0.5, 0.2465], ["Ge", 0.25, 0.75, 0.2465], ["Ge", 0.5, 0.0, 0.2465], ["Ge", 0.75, 0.25, 0.2465], ["Ge", 0.5, 0.5, 0.2465], ["Ge", 0.75, 0.75, 0.2465], ["Ge", 0.125, 0.375, 0.2054], ["Ge", 0.375, 0.125, 0.2054], ["Ge", 0.125, 0.875, 0.2054], ["Ge", 0.375, 0.625, 0.2054], ["Ge", 0.625, 0.375, 0.2054], ["Ge", 0.875, 0.125, 0.2054], ["Ge", 0.625, 0.875, 0.2054], ["Ge", 0.875, 0.625, 0.2054], ["Ge", 0.0, 0.25, 0.1643], ["Ge", 0.25, 0.0, 0.1643], ["Ge", 0.0, 0.75, 0.1643], ["Ge", 0.25, 0.5, 0.1643], ["Ge", 0.5, 0.25, 0.1643], ["Ge", 0.75, 0.0, 0.1643], ["Ge", 0.5, 0.75, 0.1643], ["Ge", 0.75, 0.5, 0.1643], ["Ge", 0.125, 0.125, 0.1232], ["Ge", 0.375, 0.375, 0.1232], ["Ge", 0.125, 0.625, 0.1232], ["Ge", 0.375, 0.875, 0.1232], ["Ge", 0.625, 0.125, 0.1232], ["Ge", 0.875, 0.375, 0.1232], ["Ge", 0.625, 0.625, 0.1232], ["Ge", 0.875, 0.875, 0.1232], ["Ge", 0.9942, 0.0037, 0.0801], ["Ge", 0.2503, 0.2482, 0.086], ["Ge", 0.9987, 0.5035, 0.0785], ["Ge", 0.2493, 0.7509, 0.0797], ["Ge", 0.5014, 0.993, 0.0812], ["Ge", 0.7571, 0.2495, 0.0806], ["Ge", 0.5003, 0.5011, 0.0841], ["Ge", 0.7545, 0.7501, 0.0771], ["Ge", 0.1322, 0.3657, 0.0435], ["Ge", 0.3653, 0.1192, 0.0456], ["Ge", 0.1279, 0.889, 0.0392], ["Ge", 0.3748, 0.6122, 0.0405], ["Ge", 0.63, 0.3826, 0.0441], ["Ge", 0.8802, 0.1354, 0.0328], ["Ge", 0.6196, 0.8732, 0.0342], ["Ge", 0.8848, 0.6332, 0.0304], ["Ge", 0.0639, 0.2212, 0.9967], ["Ge", 0.2161, 0.0517, 0.9991], ["Ge", 0.0083, 0.788, 0.9903], ["Ge", 0.2822, 0.4533, 0.001], ["Ge", 0.494, 0.252, 0.0127], ["Ge", 0.7057, 0.0394, 0.9931], ["Ge", 0.5088, 0.7167, 0.9967], ["Ge", 0.7237, 0.5158, 0.9966], ["N", 0.6017, 0.8695, 0.6103], ["N", 0.0981, 0.8412, 0.5203], ["O", 0.3023, 0.8436, 0.7797], ["O", 0.4023, 0.345, 0.9815], ["Nd", 0.3635, 0.8895, 0.8396], ["Hf", 0.2622, 0.6728, 0.93], ["Nd", 0.198, 0.2055, 0.8367], ["O", 0.8967, 0.9918, 0.6729], ["Nd", 0.5828, 0.5145, 0.8067], ["Nd", 0.496, 0.7345, 0.4757], ["Nd", 0.2785, 0.5522, 0.8405], ["O", 0.8684, 0.6668, 0.669], ["Nd", 0.337, 0.1034, 0.5814], ["Nd", 0.0926, 0.9759, 0.6583], ["Nd", 0.2853, 0.2354, 0.6693], ["N", 0.0396, 0.927, 0.7541], ["O", 0.9399, 0.0593, 0.9], ["Nd", 0.1183, 0.6099, 0.5072], ["N", 0.1383, 0.6476, 0.5761], ["O", 0.8297, 0.4471, 0.7136], ["Nd", 0.0664, 0.6334, 0.6591], ["O", 0.7638, 0.0473, 0.5239], ["N", 0.5646, 0.1193, 0.5694], ["Nd", 0.5433, 0.1884, 0.8228], ["Nd", 0.1325, 0.274, 0.5007], ["Nd", 0.0393, 0.3883, 0.7624], ["Nd", 0.8104, 0.0525, 0.7282], ["O", 0.957, 0.2629, 0.5392], ["O", 0.5866, 0.4663, 0.8818], ["O", 0.7128, 0.0276, 0.9412], ["Nd", 0.7765, 0.4749, 0.6472], ["O", 0.0596, 0.5853, 0.7229], ["O", 0.068, 0.4418, 0.6274], ["Nd", 0.995, 0.2723, 0.6023], ["O", 0.1409, 0.599, 0.8911], ["O", 0.6985, 0.6846, 0.4523], ["Nd", 0.1027, 0.9326, 0.912], ["O", 0.5589, 0.897, 0.8827], ["O", 0.1334, 0.703, 0.8158], ["O", 0.5753, 0.1436, 0.9835], ["Nd", 0.4351, 0.4196, 0.5046], ["Hf", 0.8369, 0.2421, 0.8195], ["O", 0.4055, 0.1998, 0.7303], ["O", 0.6167, 0.127, 0.7593], ["Nd", 0.5368, 0.7954, 0.7508], ["Hf", 0.1085, 0.4271, 0.9168], ["O", 0.187, 0.7859, 0.6822], ["Nd", 0.4155, 0.371, 0.9094], ["O", 0.3798, 0.0794, 0.8146], ["O", 0.4603, 0.6762, 0.831], ["O", 0.1724, 0.0969, 0.7018], ["O", 0.5966, 0.4236, 0.6681], ["N", 0.8735, 0.8696, 0.4362], ["Hf", 0.7575, 0.4632, 0.8982], ["O", 0.7563, 0.6315, 0.877], ["N", 0.3084, 0.4261, 0.6994], ["O", 0.4331, 0.7552, 0.9536], ["O", 0.7514, 0.4263, 0.9549], ["O", 0.4521, 0.9456, 0.4502], ["Nd", 0.9051, 0.9229, 0.503], ["Nd", 0.2586, 0.4858, 0.5936], ["Hf", 0.3512, 0.3631, 0.7552], ["N", 0.2294, 0.3649, 0.8796], ["Nd", 0.7618, 0.8493, 0.6539], ["O", 0.9754, 0.4428, 0.4537], ["O", 0.9318, 0.5287, 0.7955], ["O", 0.4505, 0.1115, 0.657], ["O", 0.6471, 0.4136, 0.5187], ["O", 0.2914, 0.7526, 0.4583], ["O", 0.724, 0.6095, 0.6019], ["O", 0.207, 0.2537, 0.7727], ["O", 0.7496, 0.2778, 0.4615], ["O", 0.9345, 0.8762, 0.957], ["Nd", 0.546, 0.6813, 0.5807], ["O", 0.2729, 0.8116, 0.8941], ["N", 0.4096, 0.6151, 0.6296], ["Nd", 0.2766, 0.0437, 0.7538], ["O", 0.6763, 0.1732, 0.6856], ["O", 0.008, 0.281, 0.8239], ["N", 0.225, 0.5008, 0.9564], ["O", 0.0003, 0.8324, 0.6105], ["N", 0.1638, 0.9873, 0.8451], ["Hf", 0.5378, 0.0702, 0.7079], ["Nd", 0.9608, 0.623, 0.8528], ["Nd", 0.385, 0.8171, 0.6586], ["O", 0.3015, 0.3026, 0.458], ["Nd", 0.8873, 0.6829, 0.5734], ["O", 0.4775, 0.178, 0.8919], ["O", 0.9142, 0.5916, 0.5166], ["O", 0.2649, 0.9129, 0.608], ["Nd", 0.5506, 0.685, 0.8924], ["N", 0.9456, 0.898, 0.7674], ["O", 0.1451, 0.1469, 0.6216], ["Hf", 0.4463, 0.5264, 0.6815], ["O", 0.5143, 0.4418, 0.7475], ["O", 0.5312, 0.8442, 0.5294], ["O", 0.6939, 0.3405, 0.804], ["O", 0.6774, 0.6554, 0.7693], ["O", 0.1322, 0.7554, 0.9598], ["O", 0.4888, 0.521, 0.4498], ["Nd", 0.8567, 0.6241, 0.7397], ["N", 0.0399, 0.2829, 0.9499], ["Nd", 0.4847, 0.0229, 0.9291], ["Nd", 0.2359, 0.6757, 0.7431], ["Nd", 0.7481, 0.241, 0.5361], ["O", 0.4518, 0.6067, 0.5254], ["O", 0.3849, 0.5762, 0.9003], ["O", 0.9402, 0.4731, 0.8976], ["Nd", 0.7799, 0.498, 0.4775], ["O", 0.0501, 0.0315, 0.4555], ["O", 0.1265, 0.6137, 0.4298], ["O", 0.7875, 0.3007, 0.8774], ["O", 0.867, 0.2309, 0.7611], ["O", 0.7892, 0.8313, 0.5494], ["Nd", 0.2266, 0.9603, 0.4817], ["N", 0.2395, 0.1127, 0.5238], ["O", 0.4146, 0.944, 0.7165], ["Nd", 0.6778, 0.3242, 0.7324], ["O", 0.3732, 0.2973, 0.6091], ["N", 0.4282, 0.6791, 0.7122], ["O", 0.7881, 0.3056, 0.6072], ["Nd", 0.7912, 0.9448, 0.8795], ["O", 0.424, 0.3621, 0.816], ["O", 0.7622, 0.0878, 0.8339], ["N", 0.6604, 0.9155, 0.7092], ["O", 0.9581, 0.8348, 0.8583], ["O", 0.2691, 0.0206, 0.9514], ["O", 0.619, 0.6188, 0.9747], ["Hf", 0.0777, 0.8665, 0.816], ["Nd", 0.8603, 0.2063, 0.9306], ["Hf", 0.1424, 0.8209, 0.5768], ["O", 0.2374, 0.4928, 0.7781], ["Nd", 0.5781, 0.2377, 0.6259], ["Hf", 0.6371, 0.9519, 0.5573], ["N", 0.2275, 0.4344, 0.5286]]}, "definitions": "The barrier for holes is the channel's valence edge less the insulator's, and that for electrons is the insulator's conduction edge less the channel's. By our own rule, the glass's valence edge passes over one filled level for every 20 anions, which in oxides usually puts it 0.2 to 0.7 eV under the highest, and with nitrogen can put it further. Its conduction edge passes over up to as many empty levels that are spread over fewer than ten atoms.", "notes_on_the_results": {"why_null": "Most of this design's stacks have no gap, so charge can cross their interfaces and pin the line-up. The mean barriers are left null, as are those of each stack with no gap."}, "run_times": ["r²SCAN and HSE06 on the channel's crystal in our DFT code (8 atoms): 44 s on 16 vCPUs (Intel Xeon).", "melt, quench and vibrations of the glass with PET-MAD, 6 runs (98 atoms): 1,474 to 2,121 s each on 4 vCPUs (AMD EPYC).", "r²SCAN relaxation of the glass in our DFT code, 6 runs (98 atoms): 288 to 1,120 s each on 16 vCPUs (AMD EPYC, Intel Xeon).", "levels of the glass in our DFT code, once with HSE06 and twice with dielectric-dependent PBE0, 6 runs (98 atoms): 275 to 828 s each on 16 vCPUs (AMD EPYC, Intel Xeon).", "melt and quench of the insulator on the channel with PET-MAD, 10 runs (223 atoms): 652 to 1,247 s each on 16 vCPUs (AMD EPYC, Intel Xeon).", "r²SCAN relaxation of the stack in our DFT code, 10 runs (223 atoms): 467 to 997 s each on 16 vCPUs (AMD EPYC, Intel Xeon)."]}